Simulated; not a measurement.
{"formula": "MnCoP", "space_group": "Pnma", "property": "dilute substitutional solute", "of": {"solute": "Si"}, "method": {"name": "r²SCAN supercell, relaxed in a fixed cell and corrected for its strain", "program": "dft", "known_error": "In pure non-magnetic metals, plain r²SCAN missed 22 measured heats of solution by 0.13 eV on average and up to 0.5, 32 changes of volume by 0.6 Å³ and up to 3.8, with transition metals' the worst, and 18 bindings with a vacancy by 0.07 eV and up to 0.2, and all three heats at saturation were 0.3 to 0.7 eV too high; no compound was checked; no magnet was checked in this functional."}, "notes": ["One atom of Si took the place of one of P or Co or Mn in a ferromagnetic supercell of 72 atoms that repeats every 9.5 Å, and the atoms were relaxed in the fixed cell. Each of three unlike sites was calculated.", "The remaining notes are on the crystal's structure and ground state.", "r²SCAN can give a metal moments that are too large, or that the real one lacks, and can choose the wrong order.", "r²SCAN's large moments on Mn made several metals' volumes over 5% too large in our tests."], "values": {"replaces": "P", "heat_of_solution_from_its_element_eV": -0.97, "chemical_potential_of_the_replaced_atom_for_that_heat_from_its_element_eV": -1.55, "heat_of_solution_at_saturation_eV": 0.04, "change_of_volume_Å3_per_solute_atom": 1.9}, "structure": {"cell": {"a": 5.926, "b": 3.45, "c": 6.631}, "sites": [["Mn", "4c", 0.0263, 0.25, 0.1683], ["Co", "4c", 0.1413, 0.25, 0.5659], ["P", "4c", 0.269, 0.25, 0.8748]], "relaxed_in": "r²SCAN", "starting_structure": "a measured one from the Crystallography Open Database"}, "ground_state": {"method": "r²SCAN", "program": "dft", "energy_above_hull_meV_per_atom": 0, "magnetic_order": "ferromagnetic"}, "notes_on_the_results": {"notes": ["Its heat of solution on P is −0.97 eV, counted from Si (space group Fd-3m), so dissolving it gives off heat. That is for the growth of the host that favours the solute most, with a chemical potential, counted from the element at 0 K, of −1.55 eV for P, in equilibrium with solid MnCo₂ from our own calculations and solid Mn₂Co from our own calculations. The heat would be 2.09 eV on Co and 2.13 eV on Mn, in the growth that favours each. So those differences needn't be site preferences. The Si prefers the site of P to that of Mn by 3.71 eV where the host is grown poorest in P, the site of P to that of Co by 2.08 eV where it is poorest in Co, and the site of P to that of Mn by 2.20 eV where it is poorest in Mn. At saturation the heat on P is 0.04 eV, with chemical potentials, counted from the elements at 0 K, of −0.26 eV for Si and −0.80 eV for P, in equilibrium with solid MnCoSi from the Materials Project. The higher the heat at saturation, the less dissolves.", "With the Si on P, relaxing moves the nearest atoms: 4 Co by 0.04 Å outwards; 5 Mn by under 0.01 Å on average. The Si stays on the site, and as nearest neighbours has 4 Co at 2.24 to 2.28 Å and 5 Mn at 2.45 to 2.51 Å. By the cell's stress and the host's bulk modulus, each atom of Si would swell the crystal by 1.9 Å³, or 17% of a mean atom's volume. The Si has next to no moment. It changes the crystal's net moment by +0.76 μB.", "On Co the Si would change the volume by +6.0 Å³, and has 4 P at 2.28 to 2.40 Å, 2 Co at 2.40 Å and 4 Mn at 2.68 to 2.72 Å. On Mn it would change the volume by +2.0 Å³, and has 5 P at 2.48 to 2.57 Å, 6 Co at 2.55 to 2.73 Å and 2 Mn at 2.83 Å.", "No site between the atoms was calculated. Each cell was relaxed again after the Si had been pushed 0.3 Å off its place, so that no symmetry could hold it. That gained no more than 0.02 eV. A lower form may still have been missed. Zero-point motion and the entropy of vibrations are left out."]}, "run_times": {"this_property": ["Choice of a supercell: 2 s on 16 vCPUs (AMD EPYC).", "r²SCAN single point, 6 runs (spin-polarised): from 78 s (12 atoms, 1,152 k-points) to 13 min (72 atoms, 192 k-points) on 16 vCPUs (AMD EPYC), summing to 41 min.", "r²SCAN relaxation in a fixed cell, 9 runs (72 atoms, 24 k-points, spin-polarised): from 2.5 min to 5.8 min (both of those: 4 steps) on 16 vCPUs (AMD EPYC), summing to 34 min.", "Together these used 20 vCPU-hours.", "Its runs, timed or not, include those on the perfect crystal, but not any shared ones behind its elements' energies and its competing phases."]}}